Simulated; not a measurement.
{"formula": "Zr2Pd2InBi", "space_group": "I-42d", "property": "Pockels effect", "method": {"name": "r²SCAN perturbation theory for χ⁽²⁾, the Raman tensors, the Born charges and the vibrations at Γ, in a clamped cell at 0 K and at low optical frequency", "program": "The DFT code, with our own scripts for combining those by Veithen, Gonze and Ghosez's formula", "known_error": "The error of these figures isn't known, since our tests against measurement counted no such run."}, "notes": ["If spin–orbit coupling, which this response leaves out, makes the real gap narrower than r²SCAN's is without it, the electrons' response is probably larger, and if it closes or inverts the gap these values don't hold.", "The remaining notes are on the crystal's structure and ground state.", "Without spin–orbit coupling, the gap in r²SCAN of a compound of Pb, Bi or Po can be far wider than the real one, as it is in PbTe and Bi₂Te₃."], "caution": "Some of these results are doubtful; see the notes after them.", "values": {"largest_r_pm_per_V": null, "largest_n3r_pm_per_V": null, "largest_n3r_over_the_permittivity_along_the_field_pm_per_V": null}, "structure": {"cell": {"a": 6.414, "c": 12.87}, "sites": [["Zr", "8c", 0, 0, 0.2447], ["Pd", "8d", 0.247, 0.25, 0.125], ["In", "4a", 0, 0, 0], ["Bi", "4b", 0, 0, 0.5]], "relaxed_in": "r²SCAN", "starting_structure": "a calculated one from the Open Quantum Materials Database"}, "ground_state": {"method": "r²SCAN", "program": "dft", "energy_above_hull_meV_per_atom": 0, "magnetic_order": "none"}, "notes_on_the_results": {"notes": ["This run failed a check, so its figures are only in these notes, as calculated, and aren't given as values. In r²SCAN the least direct gap is only 0.50 eV, under our limit of 0.7 eV, below which a response of third order depends strongly on the gap, and may not be converged.", "The electrons' response keeps r²SCAN's own gap, which is about 0.5 eV on its k-mesh, though a mesh can miss the band edges. The cell is clamped, as above its acoustic resonances, so the part that a piezoelectric strain adds is left out.", "r in pm/V, with its electrons' and its ions' parts in brackets, and x, y and z along a, b and c: r₄₁ = −3.11 (−3.61, +0.50), r₆₃ = −3.06 (−3.64, +0.58), and symmetry gives the rest.", "The largest coefficient for any polarisation of the light and direction of the field is 3.57 pm/V, for light polarised at θ = 54° from z and φ = 45° from x, and a field at θ = 56° from z and φ = 45° from x. The clamped permittivity along that field is 25.1.", "Of that coefficient, taken as positive, the electrons give +4.18 pm/V and the ions −0.61. The ions' largest parts come from the vibrations at 183 cm⁻¹ (−0.34 pm/V, with its kinetic energy 53% on Zr and 40% on Pd), 188 cm⁻¹ (−0.17 pm/V, with 49% on Pd and 44% on Zr) and 190 cm⁻¹ (−0.08 pm/V, with 47% on Zr, 27% on Pd and 19% on In).", "The electrons' refractive index n at low frequency is 4.565 for light polarised across c and 4.580 along it. A field E changes the refractive index n by −n³rE/2.", "The product n³r reaches 341 pm/V, for about the same light and field as r.", "The ratio of n³r to the clamped permittivity along the field reaches 13.6 pm/V, for about the same light and field as r."]}, "run_times": {"this_property": ["r²SCAN DFPT Raman tensors and χ⁽²⁾ with their ground state (12 atoms, 4×4×4 k-mesh, 10×10×10 k-mesh for the density and further k-points of its own for the field's response): 13 min on 16 vCPUs (Intel Xeon).", "r²SCAN DFPT Γ-point phonons, permittivity and Born charges with their ground state (12 atoms, 147 k-points, further k-points of its own for the field's response): 99 s on 16 vCPUs (AMD EPYC).", "Together these used 3.9 vCPU-hours."]}}